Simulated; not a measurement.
{"formula": "YCmV2O8", "space_group": "I-4m2", "property": "relaxed structure and formation energy", "method": {"name": "r²SCAN", "program": "dft", "known_error": "On compounds of Pa to Cm in our tests, with or without rVV10, it missed over 50 measured formation enthalpies by 0.07 to 0.08 eV per atom and 147 volumes by 2.2% on average."}, "notes": ["DFT took every step of the relaxation. No distortion of lower symmetry was looked for, except any that an order of spins or orbitals brings, so the crystal may be unstable against one.", "The values with spin–orbit coupling rest on a further run, with no atom moved and the spins started along c. All the others leave it out. With Pa to Cm we haven't tested the coupling's effect on the formation energy against measurement, and it can differ much between functionals and between programs.", "The hull is built from a list of measured and predicted phases of these elements, in the same method. Most of those were relaxed by a learned potential and then loosely by DFT, which in a few left the potential's cell as it was.", "In our tests the cohesive energies of 22 transition metals missed by 0.4 eV per atom on average, and a compound carries its elements' errors in proportion.", "In our tests the cohesive energies of Th to Cm missed by up to 1 eV per atom.", "The density takes Cm's mass number as 247.", "A label such as V1 counts that element's sites, in the structure's order.", "Our list of phases has no other structure of this formula, so none was compared.", "Nearly all the compounds of Cm from which the hull is built are copies of like elements' compounds, so a missing competing phase is likelier than usual.", "Curium has no stable isotope, so this crystal is radioactive.", "The gap in r²SCAN is typically 20 to 30% too narrow, by our tests.", "With spin–orbit coupling a gap in r²SCAN is usually too narrow, so it needn't be nearer the real one than the gap without.", "r²SCAN can choose the wrong magnetic order, or give one to a crystal that really has none."], "caution": "Some of these results are doubtful; see the notes after them.", "values": {"formation_energy_eV_per_atom": -3.228, "energy_above_hull_meV_per_atom": 5, "cohesive_energy_eV_per_atom": 6.56, "band_gap_eV": 2.48, "gap_is_direct": true, "least_direct_gap_eV": 2.48, "density_g_per_cm3": 5.68, "volume_Å3_per_atom": 13.77, "magnetic_order": "ferromagnetic", "kind_of_order_is_decided_in_this_method": false, "net_moment_μB_per_formula_unit": 7.0, "formation_energy_with_spin_orbit_eV_per_atom": -3.222, "band_gap_with_spin_orbit_eV": 1.7, "dimensions_of_bonding": 3, "is_polar": false, "nearest_neighbours_Å": {"V–O": 1.71, "Y–O": 2.33, "Cm–O": 2.36}, "neighbours": {"Y": "8 O (4 at 2.33 and 4 at 2.44 Å) [distorted YO₈ triangular dodecahedron]", "Cm": "8 O (4 at 2.36 and 4 at 2.49 Å)", "V1": "4 O at 1.71 Å [VO₄ tetrahedron, angles 99 to 115°]", "V2": "4 O at 1.71 Å [VO₄ tetrahedron, angles 103 to 113°]", "O1": "1 V at 1.71 Å, 1 Cm at 2.36 Å and 1 Y at 2.44 Å", "O2": "1 V at 1.71 Å, 1 Y at 2.33 Å and 1 Cm at 2.49 Å"}, "shortest_distances_of_other_pairs_Å": {"Y–V": 3.17, "Cm–V": 3.17, "Y–Cm": 3.94, "V–V": 3.94}, "lowest_mixture_of_other_formulas": [{"formula": "CmVO4", "space_group": "I4_1/amd", "share_of_atoms": 0.5, "formation_energy_eV_per_atom": -3.172, "structure_is_by_analogy": true}, {"formula": "YVO4", "space_group": "I4_1/amd", "share_of_atoms": 0.5, "formation_energy_eV_per_atom": -3.294, "structure_is_from": "the Materials Project"}], "energy_above_that_mixture_meV_per_atom": 5}, "structure": {"cell": {"a": 7.218, "c": 6.345}, "sites": [["Y", "2a", 0, 0, 0], ["Cm", "2c", 0, 0.5, 0.25], ["V", "2b", 0, 0, 0.5], ["V", "2d", 0, 0.5, 0.75], ["O", "8i", 0.18, 0, 0.6745], ["O", "8i", 0.315, 0, 0.0815]], "relaxed_in": "r²SCAN", "before_relaxation": {"source": "a guess, made by putting other elements into another crystal's structure, with its cell estimated from like compounds, by learned potentials and a fit to DFT's volumes", "space_group": "I-4m2", "cell": {"a": 7.238, "c": 6.359}, "sites": [["Y", "2a", 0, 0, 0], ["Cm", "2c", 0, 0.5, 0.25], ["V", "2b", 0, 0, 0.5], ["V", "2d", 0, 0.5, 0.75], ["O", "8i", 0.1792, 0, 0.676], ["O", "8i", 0.3149, 0, 0.081]]}}, "notes_on_the_results": {"notes": ["Another state ties with parallel spins, which are shown by convention.", "The lowest orders that were compared lie within 1 meV per magnetic atom of each other, so in this method the crystal would order only below about 10 K, if at all, unless other pairs of spins couple more strongly.", "Through its 8 O, Y shares edges with 4 Cm and 2 V, and corners with 4 V. Through its 8 O, Cm shares edges with 4 Y and 2 V, and corners with 4 V. Through its 4 O, V1 shares edges with 2 Y, and corners with 4 Cm. Through its 4 O, V2 shares edges with 2 Cm, and corners with 4 Y.", "The formation energy is relative to hcp Y (ferromagnetic in r²SCAN, unlike the real metal; the moments lower that metal by about 40 meV per Y atom), antiferromagnetic distorted double hcp Cm, bcc V and O₂ molecules.", "The relaxed crystal is itself among the listed phases, one built by analogy with a form of GdYV₂O₈.", "The magnetic order is undecided, since the lowest states are too close to rank with confidence.", "The gap depends on the order: in r²SCAN and on the same k-points, another state, with opposed spins and no net moment, has a gap that is 0.10 eV wider.", "The band gap is direct, at Γ. Both edges of the gap belong to the majority spin. The valence bands are as high at the zone-boundary point k = (1, 0, 0), to within 0.01 eV. Here k is in the reciprocal axes of the conventional cell."]}, "run_times": {"relaxation_and_ground_state": ["r²SCAN single point, 8 runs (spin-polarised): from 16 s (12 atoms, 32 k-points, light settings) to 73 s (12 atoms, 256 k-points) on 4 vCPUs (Intel Xeon), summing to 4.9 min.", "r²SCAN single point, 2 runs (spin-polarised): 81 s (48 atoms, 4×4×4 k-mesh) and 92 s (24 atoms, 128 k-points) on 16 vCPUs (Intel Xeon).", "r²SCAN relaxation (12 atoms, 4×4×4 k-mesh, spin-polarised, 5 steps): 1.8 min on 4 vCPUs (Intel Xeon).", "r²SCAN single point with band energies (12 atoms, 256 k-points, bands at 60 k-points, spin-polarised): 29 s on 16 vCPUs (Intel Xeon).", "r²SCAN single point with band energies, 2 runs (12 atoms, spin-polarised): 32 s (32 k-points, bands at 9 k-points) and 66 s (256 k-points, bands at 20 k-points) on 4 vCPUs (Intel Xeon).", "r²SCAN+SOC single point with band energies (12 atoms, 32 k-points, bands at 9 k-points): 1.9 min on 4 vCPUs (Intel Xeon).", "r²SCAN+SOC single point with band energies (12 atoms, 32 k-points, with a search for the band edges over many further k-points): 1.9 min on 16 vCPUs (Intel Xeon).", "Together these used 2.1 vCPU-hours."]}}